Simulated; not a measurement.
{"material": "amorphous B₄₁Si₄₀Ti₁₉ oxide", "nominal_atomic_percent": {"B": 14.67, "O": 64.22, "Si": 14.31, "Ti": 6.8}, "how_its_cells_were_made": "The learned potential PET-MAD-S 1.6 cooled 6 melts of about 100 atoms (starting temperature 4200 to 4300 K) at 110 to 120 K/ps, with its pressure corrected to DFT's, to 45% of their starting temperature, and then to 300 K in a few ps. VASP, in r²SCAN+rVV10 without spin, then relaxed each glass's atoms and volume at 0 K. Springs kept the hot anions from pairing. So fast a quench leaves more disorder than a real glass has, and the composition may really crystallise or unmix.", "cell": "Number 5 of 6. One cell's values scatter about the glass's.", "atoms_in_the_cell": {"B": 14, "O": 63, "Si": 14, "Ti": 7}, "structure": {"method": "A learned potential's quench, last relaxed in r²SCAN+rVV10 by our DFT code.", "cubic_cell_side_angstrom": 11.201, "positions_angstrom": {"B": [[3.75, 11.14, 3.92], [6.19, 4.64, 0.98], [10.06, 4.18, 0.87], [9.13, 2.76, 7.27], [9.28, 10.44, 10.98], [3.51, 1.42, 2.04], [2.36, 0.04, 10.82], [4.4, 4.45, 7.53], [4.59, 4.75, 2.63], [6.31, 7.96, 5.38], [11.01, 1.82, 8.44], [4.76, 8.24, 9.34], [6.66, 8.5, 7.78], [1.73, 7.57, 2.65]], "O": [[9.25, 5.59, 4.51], [4.33, 8.56, 10.59], [4.13, 0.33, 2.65], [9.85, 2.79, 6.1], [9.04, 9.81, 9.79], [2.77, 10.5, 0.66], [9.94, 10.47, 6.1], [3.92, 2.57, 9.71], [6.99, 1.31, 2.0], [3.85, 9.85, 4.33], [7.13, 5.59, 0.87], [2.76, 11.09, 9.53], [4.6, 8.57, 2.15], [8.15, 7.37, 10.37], [10.53, 1.05, 4.24], [1.46, 6.77, 8.25], [8.0, 0.49, 4.65], [4.18, 2.09, 1.06], [1.9, 4.14, 0.69], [10.59, 7.15, 6.48], [3.31, 0.92, 4.74], [5.95, 8.4, 6.62], [2.97, 1.37, 7.28], [5.98, 8.73, 8.94], [1.33, 10.94, 5.95], [8.33, 3.22, 3.68], [10.92, 3.64, 3.89], [6.26, 1.61, 10.67], [0.88, 2.56, 8.81], [2.75, 7.52, 3.58], [7.63, 7.77, 5.07], [9.42, 7.55, 1.68], [9.73, 2.32, 8.41], [0.54, 9.18, 7.65], [2.23, 1.81, 2.37], [1.24, 2.33, 5.57], [5.3, 7.67, 4.5], [8.49, 0.3, 0.13], [9.83, 4.95, 10.98], [1.59, 1.22, 10.97], [9.57, 4.83, 2.02], [10.29, 7.57, 9.03], [1.59, 6.64, 1.64], [0.81, 8.57, 2.69], [8.07, 5.74, 7.13], [5.82, 4.28, 2.27], [6.05, 10.48, 0.58], [4.16, 4.51, 3.9], [9.56, 9.89, 3.51], [3.33, 4.94, 8.2], [5.6, 4.07, 11.11], [5.7, 4.68, 7.94], [3.9, 5.47, 1.7], [0.03, 0.49, 8.1], [4.17, 3.73, 6.37], [7.82, 3.16, 7.29], [6.41, 4.62, 5.46], [4.02, 7.41, 8.56], [10.64, 2.95, 0.98], [2.76, 6.14, 10.51], [5.63, 2.34, 4.5], [10.28, 10.04, 0.62], [8.03, 8.36, 7.85]], "Si": [[5.08, 3.77, 5.03], [8.87, 8.29, 9.27], [2.22, 1.09, 5.89], [7.01, 4.53, 6.98], [6.96, 0.61, 0.53], [4.11, 8.38, 3.68], [9.49, 4.33, 3.56], [0.13, 10.55, 6.95], [10.96, 2.43, 4.97], [2.87, 6.32, 8.91], [9.49, 11.05, 4.63], [0.16, 7.62, 7.83], [4.98, 2.58, 10.92], [2.56, 5.62, 0.82]], "Ti": [[8.91, 6.73, 5.87], [1.22, 2.53, 1.01], [4.45, 9.67, 0.76], [2.51, 1.66, 8.98], [10.34, 9.01, 2.12], [7.19, 1.83, 3.7], [8.73, 6.3, 0.5]]}}, "density": {"method": "The volume that VASP's r²SCAN+rVV10 gave after the learned potential's quench.", "known_error": "It was 4% from the measured density (root mean square) in 45 oxide glasses and dense films.", "g_per_cm3": 2.23}, "thermal_conductivity": {"method": "Calculated by the harmonic theory of Allen and Feldman, in r²SCAN+rVV10 without spin, by our plane-wave PAW DFT code. That relaxed the cell's atoms again at its volume, to 0.003 eV/Å, and found its force constants by perturbation theory, at 500 eV and Γ. They were interpolated to 4×4×4 wavevectors, with the long-ranged forces of the Born charges. A mode's diffusivity sums its couplings to the others by the heat flux, and we gave that sum's delta function a Gaussian's standard deviation of 1.6 meV, which is four spacings of the lower half of the modes. The modes have Bose–Einstein statistics, and the structure is frozen at every temperature. Anharmonicity, the long free paths of sound waves, any electrons' heat and a film's interfaces are left out.", "known_error": "It usually reads low, and it failed its check on films. For about 55 bulk oxide glasses at room temperature, it gave a median 0.8 of the measured value, and 0.65 to 1.1 for eight in ten. About a quarter of those were measured as diffusivities, which we multiplied by our own heat capacities. For 19 oxide and nitride films the median was 0.8 too, but that range was 0.5 to 1.6, and it predicted the changes between one laboratory's films no better than assuming none. In–Zn and In–Ga–Zn oxides read 0.45 to 0.75, and no oxide of Hf or Zr could be checked. Other temperatures are nearly unchecked, and the cold values can be much lower still, as Si₃N₄'s was at 100 K.", "at_300_k_w_per_m_k": 0.697, "along_x_y_and_z_at_300_k_w_per_m_k": [0.727, 0.648, 0.715], "by_temperature_w_per_m_k": {"100 K": 0.399, "150 K": 0.514, "200 K": 0.592, "250 K": 0.651, "300 K": 0.697, "400 K": 0.765, "500 K": 0.812, "600 K": 0.844}}, "dielectric_response": {"method": "Perturbation theory in r²SCAN+rVV10 by our DFT code, on a shifted 2×2×2 mesh, with the ions' part from the harmonic modes at Γ. One soft mode can dominate that part in a cell.", "known_error": "These weren't themselves checked against measurements. In 356 oxide cells both constants were a median 2% above those of a method in VASP, whose static constant erred by about 25% against measured oxides. That one was 1.6 to 1.8 times too high for five of nine films with much La or Zr, and only 0.4 to 0.6 of the four highest measured constants, those of Nb₂O₅, SrTa₂O₆, LaLuO₃ and a bismuth borate.", "electronic_dielectric_constant": 2.47, "static_dielectric_constant": 4.64, "mean_born_charges_e": {"B": 2.34, "O": -1.73, "Si": 3.51, "Ti": 3.84}}, "run_times": ["r²SCAN+rVV10 relaxation, perturbation theory with a field and Allen–Feldman sums in our DFT code (98 atoms): 430 s on 16 vCPUs (AMD EPYC)."]}